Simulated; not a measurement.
{"formula": "CsCrPuO6", "space_group": "Imma", "property": "magnetic ground state among collinear orders", "method": {"name": "r²SCAN+U (U = 1 eV on Cr and 1 eV on Pu)", "program": "dft", "known_error": "On oxides and halides with a U in our tests, it told rightly whether a magnet has a net moment or is an antiferromagnet in 158 of 184, missed measured ordered moments by 0.3 μB on average, and gave an order to 10 of 11 that really have none."}, "notes": ["The moments are spins alone, and a site's is that within a sphere whose radius is about 0.4 of its atom's shortest bond.", "A label such as O1 counts that element's sites, in the structure's order.", "The values with spin–orbit coupling rest on a further run, with no atom moved and the spins started along c. All the others leave it out. A small change in an actinide's spin doesn't show that the coupling matters little.", "The polarisation is averaged over about 0.1 eV.", "The moments on plutonium are the spins alone, without the orbital moment, which opposes the spin and is usually as large or larger. The real moments on plutonium, and their order, may be quite different, or they may vanish."], "caution": "Some of these results are doubtful; see the notes after them.", "values": {"magnetic_order": "ferromagnetic", "kind_of_order_is_decided_in_this_method": true, "net_moment_μB_per_formula_unit": 3.0, "magnetisation_T": 0.25, "site_moments_μB": {"Cr": 1.7, "Pu": 1.45, "O1": -0.28, "O2": -0.14, "O3": -0.12}, "spin_polarisation_at_fermi_level_percent": 100, "whole_band_gap_of_the_insulating_spin_eV": 1.86, "with_spin_orbit": {"sizes_of_spin_moments_μB": {"Cr": 1.71, "Pu": 1.32, "O": {"from": 0.1, "to": 0.28}}, "net_spin_moment_μB_per_formula_unit": 2.96}, "without_it_on_the_same_k_points": {"sizes_of_spin_moments_μB": {"Cr": 1.71, "Pu": 1.45, "O": {"from": 0.12, "to": 0.28}}, "net_spin_moment_μB_per_formula_unit": 3.0}, "list_of_orders": [{"order": "parallel spins", "energy_meV_per_magnetic_atom": 0}, {"order": "spins opposed in none of the Cr–Cr pairs at 3.47 Å, 1/4 of the Cr–Pu pairs at 3.66 Å and half of the Pu–Pu pairs at 3.88 Å", "energy_meV_per_magnetic_atom": 11.0}, {"order": "spins opposed in none of the Cr–Cr pairs at 3.47 Å, half of the Cr–Pu pairs at 3.66 Å and all of the Pu–Pu pairs at 3.88 Å", "energy_meV_per_magnetic_atom": 21}, {"order": "Cr opposed to Pu (spins opposed in none of the Cr–Cr pairs at 3.47 Å, all of the Cr–Pu pairs at 3.66 Å and none of the Pu–Pu pairs at 3.88 Å) (1.0 μB on Pu)", "energy_meV_per_magnetic_atom": 42}, {"order": "spins opposed in all of the Cr–Cr pairs at 3.47 Å, half of the Cr–Pu pairs at 3.66 Å and all of the Pu–Pu pairs at 3.88 Å", "energy_meV_per_magnetic_atom": 130}]}, "structure": {"cell": {"a": 6.944, "b": 7.761, "c": 10.293}, "sites": [["Cs", "4e", 0, 0.25, 0.6131], ["Cr", "4c", 0.25, 0.25, 0.25], ["Pu", "4a", 0, 0, 0], ["O", "4e", 0, 0.25, 0.2937], ["O", "4e", 0, 0.25, 0.9187], ["O", "16j", 0.2008, 0.0701, 0.1218]], "relaxed_in": "r²SCAN+U (U = 1 eV on Cr and 1 eV on Pu)", "starting_structure": "a calculated one from the Alexandria database"}, "ground_state": {"method": "r²SCAN+U", "program": "dft", "energy_above_hull_meV_per_atom": 219}, "notes_on_the_results": {"notes": ["By their coarse meshes of k-points, the list's energies can be several meV off.", "The pairs that O bridges at over 140° are Cr–O–Cr at 3.47 Å (151°).", "This is the lowest state found from 16 collinear starts. The list's distances and energies, per Cr or Pu atom, are from rougher runs with fewer k-points, on the structure relaxed from parallel spins. With the two compared states relaxed and with the full k-points, the best other state lies 8.7 meV per Cr or Pu atom higher. The list leaves out further states, from +23 up.", "The electrons with a U may settle in several states, and this is the lowest that a search found in this cell.", "It is a half-metal, with its gap in the minority spin.", "The crystal comes out as a metal with its U, which suits insulators: a U favours moments, and an order of charges or orbitals that would open a gap can be missed."]}}